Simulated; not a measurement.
{"formula": "Y8PtTe4S3", "space_group": "R-3m", "property": "plasma frequency and Fermi velocity", "method": {"name": "r²SCAN+rVV10", "program": "The DFT code and BoltzTraP2 26.3.1", "known_error": "In our tests on 28 metals, its plasma frequencies missed the measured ones by 13% in the median and were mostly too high, most of all in the magnets Fe and FeSn, at 1.7 and 2.6 times the measured."}, "notes": ["BoltzTraP2 interpolated the bands from 146 irreducible k-points. The sums over the Fermi surface are at 300 K, without spin–orbit coupling. The plasma frequency is Drude's, unscreened. All electrons are taken to have one mean free path λ, which isn't calculated. Correlations that make electrons heavier are left out."], "structure": {"cell": {"a": 8.234, "c": 20.821}, "sites": [["Y", "6c", 0, 0, 0.2642], ["Y", "18h", 0.1649, 0.8351, 0.0705], ["Pt", "3a", 0, 0, 0], ["Te", "3b", 0, 0, 0.5], ["Te", "9d", 0.5, 0, 0.5], ["S", "9e", 0.5, 0, 0]], "relaxed_in": "r²SCAN+rVV10", "starting_structure": "a calculated one from the Alexandria database"}, "values": {"plasma_frequency_eV": 2.16, "rms_fermi_velocity_1e5_m_per_s": 3.43, "resistivity_times_mean_free_path_1e-16_ohm_m2": 39.3, "lowest_plasma_frequency_eV": 2.15, "highest_plasma_frequency_eV": 2.18, "resistivity_times_mean_free_path_along_best_axis_1e-16_ohm_m2": 39.0, "resistivity_times_mean_free_path_along_worst_axis_1e-16_ohm_m2": 39.4}, "ground_state": {"method": "r²SCAN+rVV10", "program": "dft", "energy_above_hull_meV_per_atom": 34, "magnetic_order": "none"}, "notes_on_the_results": {"notes": ["The plasma frequency is 2.15 eV in the ab plane and 2.18 along c, with a root mean square of 2.16. On their own k-mesh, these sums have 0.39 states per eV and atom at the Fermi level.", "The resistivity times λ is 39.4 × 10⁻¹⁶ Ω m² in the ab plane and 39.0 along c, with a harmonic mean of 39.3."]}, "run_times": {"this_property": ["r²SCAN+rVV10 single point with band energies, 5 runs (16 atoms, 5×5×5 k-mesh): from 12 s (bands at 32 k-points) to 34 s (bands at 320 k-points) on 16 vCPUs (AMD EPYC), summing to 1.7 min.", "BoltzTraP2, band interpolation and Boltzmann transport, 3 runs (16 atoms): from 2 s (7 bands, 32 irreducible k-points) to 2 s (6 bands, 146 irreducible k-points) on 4 vCPUs (AMD EPYC), summing to 6 s.", "Together these used 28 vCPU-minutes."]}}